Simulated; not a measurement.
{"formula": "Rb2PuO5", "space_group": "P4/mmm", "property": "relaxed structure and formation energy", "method": {"name": "r²SCAN", "program": "dft", "known_error": "On compounds of Pa to Cm in our tests, with or without rVV10, it missed over 50 measured formation enthalpies by 0.07 to 0.08 eV per atom and 147 volumes by 2.2% on average."}, "notes": ["A learned potential took the relaxation's first steps, and DFT finished it. No distortion of lower symmetry was looked for, except any that an order of spins or orbitals brings, so the crystal may be unstable against one.", "The values with spin–orbit coupling rest on a further run, with no atom moved and the spins started along c. All the others leave it out. With Pa to Cm we haven't tested the coupling's effect on the formation energy against measurement, and it can differ much between functionals and between programs.", "The hull is built from a list of measured and predicted phases of these elements, in the same method. Most of those were relaxed by a learned potential and then loosely by DFT, which in a few left the potential's cell as it was.", "In our tests the cohesive energies of Th to Cm missed by up to 1 eV per atom.", "The density takes Pu's mass number as 244.", "The states at the Fermi level are averaged over about 0.1 eV.", "A label such as O1 counts that element's sites, in the structure's order.", "The formation energy is relative to bcc Rb, distorted δ-Pu (not its usual form, antiferromagnetic in r²SCAN, unlike the real metal) and O₂ molecules.", "Our list of phases has no other structure of this formula, so none was compared.", "A partly filled 5f shell has several states in r²SCAN, and a calculation can end in one that is up to 0.1 eV per atom above the lowest, with another gap and another ranking of the magnetic orders.", "The moments on plutonium are the spins alone, without the orbital moment, which opposes the spin and is usually as large or larger. The real moments on plutonium, and their order, may be quite different, or they may vanish.", "Plutonium has no stable isotope, so this crystal is radioactive.", "r²SCAN can give a metal moments that are too large, or that the real one lacks, and can choose the wrong order."], "caution": "Some of these results are doubtful; see the notes after them.", "values": {"formation_energy_eV_per_atom": -2.072, "energy_above_hull_meV_per_atom": 84, "cohesive_energy_eV_per_atom": 4.44, "band_gap_eV": 0.0, "states_at_fermi_level_per_eV_per_atom": 0.41, "unenhanced_sommerfeld_coefficient_mJ_per_K2_per_mol_of_atoms": 0.96, "density_g_per_cm3": 4.89, "volume_Å3_per_atom": 21.01, "magnetic_order": "ferromagnetic", "kind_of_order_is_decided_in_this_method": false, "net_moment_μB_per_formula_unit": 2.0, "formation_energy_with_spin_orbit_eV_per_atom": -2.177, "band_gap_with_spin_orbit_eV": 0.0, "states_at_fermi_level_with_spin_orbit_per_eV_per_atom": 0.4, "dimensions_of_bonding": 3, "is_polar": false, "nearest_neighbours_Å": {"Pu–O": 1.86, "Rb–O": 3.1}, "neighbours": {"Rb": "10 O (8 at 3.10 and 2 at 3.12 Å)", "Pu": "6 O (4 at 1.86 and 2 at 2.15 Å) [PuO₆ octahedron, uneven bonds]", "O1": "2 Pu at 2.15 Å (180° apart) and 4 Rb at 3.12 Å", "O2": "1 Pu at 1.86 Å and 4 Rb at 3.10 Å"}, "shortest_distances_of_other_pairs_Å": {"Rb–Pu": 3.79}, "lowest_mixture_of_other_formulas": [{"formula": "Rb2PuO4", "space_group": "I4/mmm", "share_of_atoms": 0.875, "formation_energy_eV_per_atom": -2.46, "structure_is_from": "the Materials Project"}, {"formula": "O2", "space_group": "C2/m", "share_of_atoms": 0.125, "formation_energy_eV_per_atom": -0.028, "structure_is_from": "the Materials Project"}], "energy_above_that_mixture_meV_per_atom": 84}, "structure": {"cell": {"a": 6.246, "c": 4.308}, "sites": [["Rb", "2e", 0, 0.5, 0.5], ["Pu", "1a", 0, 0, 0], ["O", "1b", 0, 0, 0.5], ["O", "4j", 0.2109, 0.2109, 0]], "relaxed_in": "r²SCAN", "before_relaxation": {"source": "a calculated one from the Alexandria database", "space_group": "P4/mmm", "cell": {"a": 6.463, "c": 4.288}, "sites": [["Rb", "2e", 0, 0.5, 0.5], ["Pu", "1a", 0, 0, 0], ["O", "1b", 0, 0, 0.5], ["O", "4j", 0.2076, 0.2076, 0]]}}, "notes_on_the_results": {"notes": ["Through its 6 O, Pu shares corners with 2 Pu (Pu–O–Pu 180°). That count leaves out Rb.", "The relaxed crystal is itself among the listed phases, one from Alexandria.", "The magnetic order is undecided, since the lowest states are too close to rank with confidence.", "r²SCAN puts the filled 5f levels of plutonium too high and the empty ones too low, which can close a gap, and then makes its magnetic order unreliable. Such salts are usually insulators, so the real crystal may well have a gap."]}, "run_times": {"relaxation_and_ground_state": ["The learned potential PET-OMat, first guess at the structure, which DFT may not use (8 atoms): 9 s on 4 vCPUs (AMD EPYC).", "r²SCAN single point, 17 runs: from 9 s (8 atoms, 175 k-points, light settings) to 80 s (8 atoms, 504 k-points, spin-polarised) on 4 vCPUs (Intel Xeon), summing to 8.5 min.", "r²SCAN single point, 10 runs (spin-polarised): from 16 s (16 atoms, 64 k-points, light settings) to 53 s (32 atoms, 32 k-points, light settings) on 16 vCPUs (Intel Xeon), summing to 4.6 min.", "r²SCAN relaxation, 5 runs (8 atoms, spin-polarised): from 45 s (192 k-points, 5 steps) to 1.7 min (216 k-points, 11 steps) on 16 vCPUs (Intel Xeon), summing to 5.9 min.", "r²SCAN single point with band energies, 2 runs (8 atoms, 504 k-points, spin-polarised): 19 s (bands at 23 k-points) and 28 s (bands at 153 k-points) on 16 vCPUs (Intel Xeon).", "r²SCAN single point with density of states (8 atoms, 175 k-points, 1,400-point k-mesh for the density of states, spin-polarised): 20 s on 16 vCPUs (Intel Xeon).", "r²SCAN+SOC single point with density of states (8 atoms, 175 k-points, 1,400-point k-mesh for the density of states): 92 s on 16 vCPUs (Intel Xeon).", "Together these used 4.1 vCPU-hours."]}}